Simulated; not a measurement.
{"formula": "Sr2LaSnSe5", "space_group": "Cmc2_1", "property": "plasma frequency and Fermi velocity", "method": {"name": "r²SCAN+rVV10", "program": "The DFT code and BoltzTraP2 26.3.1", "known_error": "In our tests on 28 metals, its plasma frequencies missed the measured ones by 13% in the median and were mostly too high, most of all in the magnets Fe and FeSn, at 1.7 and 2.6 times the measured."}, "notes": ["BoltzTraP2 interpolated the bands from 1367 irreducible k-points. The sums over the Fermi surface are at 300 K, without spin–orbit coupling. The plasma frequency is Drude's, unscreened. All electrons are taken to have one mean free path λ, which isn't calculated. Correlations that make electrons heavier are left out."], "caution": "Some of these results are doubtful; see the notes after them.", "structure": {"cell": {"a": 4.456, "b": 18.271, "c": 12.816}, "sites": [["Sr", "4a", 0, 0.1116, 0], ["Sr", "4a", 0, 0.1314, 0.3772], ["La", "4a", 0, 0.2134, 0.6713], ["Sn", "4a", 0, 0.465, 0.2296], ["Se", "4a", 0, 0.0489, 0.62], ["Se", "4a", 0, 0.2852, 0.0147], ["Se", "4a", 0, 0.3202, 0.3238], ["Se", "4a", 0, 0.3727, 0.6854], ["Se", "4a", 0, 0.4923, 0.9226]], "relaxed_in": "r²SCAN+rVV10", "starting_structure": "a calculated one from the Alexandria database"}, "values": {"plasma_frequency_eV": 1.82, "rms_fermi_velocity_1e5_m_per_s": 3.98, "resistivity_times_mean_free_path_1e-16_ohm_m2": 64.1, "lowest_plasma_frequency_eV": 0.18, "highest_plasma_frequency_eV": 2.57, "resistivity_times_mean_free_path_along_best_axis_1e-16_ohm_m2": 33.6, "resistivity_times_mean_free_path_along_worst_axis_1e-16_ohm_m2": null}, "ground_state": {"method": "r²SCAN+rVV10", "program": "dft", "energy_above_hull_meV_per_atom": 100, "magnetic_order": "none"}, "notes_on_the_results": {"notes": ["The plasma frequency is 2.57 eV along a, 1.81 along c and 0.18 along b, with a root mean square of 1.82. On their own k-mesh, these sums have 0.23 states per eV and atom at the Fermi level.", "The resistivity times λ is 33.6 × 10⁻¹⁶ Ω m² along a, 59.3 along c and 5300 along b, with a harmonic mean of 64.1. A product of over 999 isn't given as a value, since it is only rough, and the k-mesh's noise can make it far too low.", "A plasma frequency under 0.2 eV may be mostly the k-mesh's noise."]}, "run_times": {"this_property": ["r²SCAN+rVV10 single point with band energies, 10 runs (18 atoms, 120 k-points): from 15 s (bands at 34 k-points) to 3.2 min (bands at 320 k-points) on 16 vCPUs, summing to 19 min.", "BoltzTraP2, band interpolation and Boltzmann transport, 5 runs (18 atoms, 2 bands): from 2 s (34 irreducible k-points) to 9 s (1,367 irreducible k-points) on 4 vCPUs (Intel Xeon), summing to 17 s.", "Together these used 5.1 vCPU-hours."]}}